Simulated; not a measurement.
{"formula": "NaSb(PO4)2", "space_group": "C2/m", "property": "refractive index and optical absorption", "method": {"name": "r²SCAN by independent particles, moved to HSE06's gap, without excitons, local fields, phonons or spin–orbit coupling", "program": "dft", "known_error": "In our tests on 54 crystals with direct gaps over 1.2 eV, it missed the refractive index measured below the gap by 3% on average, while Abbe numbers were about a quarter too high, and absorption near the edge was often only half the measured."}, "notes": ["If p, d or f levels of Sb form a band edge, spin–orbit coupling mixes them, which can brighten a weak or forbidden transition, though not one that parity forbids, and can shrink the spread between polarisations.", "Coordinates of k are in the reciprocal axes of the conventional cell.", "The remaining notes are on the crystal's structure and ground state.", "The gap in r²SCAN is typically 20 to 30% too narrow, by our tests."], "structure": {"cell": {"a": 8.009, "b": 5.22, "c": 7.369, "beta": 89.99}, "sites": [["Na", "2a", 0, 0, 0], ["Sb", "2c", 0, 0, 0.5], ["P", "4i", 0.3543, 0, 0.2824], ["O", "4i", 0.2395, 0, 0.4534], ["O", "4i", 0.2733, 0, 0.1038], ["O", "8j", 0.0297, 0.259, 0.693]], "relaxed_in": "r²SCAN", "starting_structure": "a calculated one, made by putting other elements into a structure from the Materials Project or the Crystallography Open Database and relaxing it with the learned potential PET-OMat"}, "values": {"refractive_index_at_long_wavelengths": 1.64, "electronic_permittivity": 2.69, "refractive_index_at_589_nm": 1.66, "refractive_index_at_589_nm_by_polarisation": {"at 31° from a": 1.63, "along b": 1.64, "at 31° from c": 1.7}, "birefringence_at_long_wavelengths": 0.058, "birefringence_at_589_nm": 0.065, "abbe_number": 51, "onset_of_direct_absorption_at_1_per_μm_eV": 4.98, "onset_above_band_gap_eV": 0.43, "onset_of_direct_absorption_at_10_per_μm_eV": 5.58, "direct_absorption_at_589_nm_per_μm": 0, "efficiency_of_an_ideal_solar_cell_0.5_μm_thick_by_direct_absorption_percent": 0.0}, "ground_state": {"method": "r²SCAN", "program": "dft", "energy_above_hull_meV_per_atom": 9, "magnetic_order": "none"}, "notes_on_the_results": {"notes": ["Every transition is moved up by 1.13 eV, which makes the least direct gap 4.76 eV, as in HSE06. The band gap in HSE06 is 4.54 eV, and without phonons nothing is absorbed between the two.", "The transition across r²SCAN's least direct gap, at a point near k = (0.1, 0, 0.22), is weak: its Kane energy 2|p|²/m is 0.04 eV, as a mean over polarisations. The first transition at that point whose mean Kane energy is 1 eV or more lies 2.02 eV higher.", "Some polarisation reaches 1 per μm at 4.81 eV, and at 5.56 eV all of them do, a spread of 0.75 eV. The first polarisation lies along b and the last at 43° from a, 90° apart. In between, the strongest absorption falls back to 1.9 per μm, at 5.24 eV.", "Up to 12 eV, the mean ε₂, smoothed by 0.1 eV, has peaks of 0.89 at 6.2 eV, 1.2 at 7.1 eV and 0.68 at 8.7 eV.", "The onsets share the error of HSE06's gap. In our tests on crystals other than halides to which it gave 4 to 6 eV, HSE06 missed 14 measured band gaps by 0.4 eV on average, nearly always too narrow, and 28 edges of absorption by as much, either way."]}, "run_times": {"this_property": ["HSE06 single point with band energies (12 atoms, 32 k-points, bands at 3 k-points): 9 s on 16 vCPUs (Intel Xeon).", "r²SCAN single point with independent-particle optics (12 atoms, 108 k-points, 76 bands, k·p interpolation between the k-points): 65 s on 4 vCPUs (Intel Xeon).", "r²SCAN single point with independent-particle optics (12 atoms, 108 k-points, 1 k-point for the optics, 21 empty bands): 12 s on 4 vCPUs (Intel Xeon).", "Together these used 7.5 vCPU-minutes."]}}